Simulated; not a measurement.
{"material": "amorphous Al₄₄Ta₄₀Zr₁₆ oxide", "family": "optical oxide films and glasses", "design": {"base": "Al", "second": "Ta", "second_percent": 40, "third": "Zr", "third_percent": 16, "fourth": null, "fourth_percent": 0}, "nominal_atomic_percent": {"Al": 14.77, "O": 66.44, "Ta": 13.42, "Zr": 5.37}, "method": "One cell of this glass, which learned potentials quenched from the melt and DFT then relaxed. One cell's values scatter about the glass's. Springs kept the hot anions from pairing. So fast a quench leaves more disorder than a real glass has, and the composition may really crystallise or unmix. VASP then calculated the cells in r²SCAN+rVV10 at one k-point, without spin. A cell counts as relaxed if no force is over 0.15 eV/Å. A learned potential proposes how the ions follow a strain or a field, and directions in which it slides are pinned. That can leave one cell's modulus a fifth too high. The moduli are Voigt's averages, an upper bound. Neighbours are counted within 1.32 times the cation's usual distance to its three nearest anions, and their means are over the cations. The mean bond length averages each kind of bond's median. The formation energy is from the elements' crystals and molecules, whose runs had their own cutoff and k-meshes, with no correction. The electrons' responses are plain r²SCAN's. The spectrum is of independent electrons on a finer mesh, with the empty bands raised by HSE06's shift. Tauc's line is fitted where α is 30,000 to 200,000 per cm, and no gap is given where it ends well below the cells' lowest transitions. The index is at 633 nm, from ε∞ in a finite field, with that spectrum's dispersion.", "check_against_measurements": {"summary": "Against measurements on dense films and bulk glasses of oxides and oxynitrides, this method's mean error, and its root-mean-square error in a change, were: density 1% low and 5% (45 cases); Young's modulus 18% low and 21% (29 cases); index 1% high and 3% (34 cases); dielectric constant κ 3% low and 37% (76 cases); Tauc gap 13% low and 23% (31 cases, and 1 with no value). Over amorphous materials of all sorts, they were 1% high and 2% for 50 bond lengths, and 1% high and 13% for 53 coordination numbers. No formation energy or thermal conductivity was compared.", "properties": {"density": {"bar": "met", "least_change_taken_as_resolved": "12%"}, "Young's modulus": {"bar": "missed, with an error in a change of 21% (23% among films), against a bar of 11% and 64% for predicting no change", "least_change_taken_as_resolved": "26%"}, "refractive index": {"bar": "missed, with an error in a change of 4.1% among films, against a bar of 3.5% and 19% for predicting no change", "least_change_taken_as_resolved": "7%"}, "dielectric constant κ": {"bar": "missed, with an error in a change of 37% (45% among films), against a bar of 15% and 90% for predicting no change", "least_change_taken_as_resolved": "57%"}, "Tauc gap": {"bar": "missed, with an error in a change of 23%, against a bar of 9% and 39% for predicting no change", "least_change_taken_as_resolved": "26%"}, "mean bond length": {"bar": "missed, with an error in a change of 2.7% among films, against a bar of 2% and 22% for predicting no change", "least_change_taken_as_resolved": "4%"}, "mean coordination number": {"bar": "missed, with an error in a change of 13% (15% among films), against a bar of 10% and 69% for predicting no change", "least_change_taken_as_resolved": "17%"}}}, "atoms_in_the_cell": {"Al": 14, "O": 66, "Ta": 14, "Zr": 5}, "density_g_per_cm3": 5.643, "youngs_modulus_gpa": 85.966, "mean_coordination": 5.091, "mean_bond_length_angstrom": 1.923, "formation_energy_ev_per_atom": -3.147, "bulk_modulus_gpa": 74.455, "shear_modulus_gpa": 32.872, "failures": [], "structure_from_the_learned_potential": {"cubic_cell_side_angstrom": 10.958, "positions_angstrom": {"Al": [[3.64, 8.911, 7.332], [3.535, 0.345, 5.639], [6.365, 6.106, 3.28], [4.362, 1.3, 10.027], [3.891, 7.344, 4.463], [0.176, 3.752, 2.402], [9.029, 4.969, 4.561], [6.768, 1.035, 5.031], [4.307, 2.439, 7.562], [3.091, 4.368, 9.801], [7.607, 7.592, 0.864], [0.751, 9.383, 6.694], [6.208, 10.94, 7.545], [5.907, 7.829, 6.785]], "O": [[1.63, 0.946, 1.111], [6.708, 3.583, 1.214], [3.059, 1.767, 6.553], [0.873, 3.023, 7.21], [10.666, 5.129, 8.654], [5.306, 0.134, 5.72], [4.163, 2.341, 0.588], [5.39, 9.309, 7.679], [3.137, 4.007, 5.064], [2.181, 6.993, 4.744], [7.289, 4.8, 3.986], [5.848, 0.4, 10.733], [1.557, 2.891, 3.012], [0.555, 4.583, 4.843], [1.467, 3.704, 10.18], [2.855, 1.048, 4.209], [0.252, 1.264, 9.686], [7.342, 3.959, 8.427], [3.122, 8.686, 0.582], [5.032, 5.906, 4.456], [3.15, 5.161, 0.549], [0.859, 5.433, 2.317], [3.52, 7.501, 2.619], [5.498, 5.813, 1.826], [5.916, 8.439, 0.668], [3.991, 10.736, 2.072], [0.034, 1.482, 4.646], [7.057, 7.857, 5.488], [9.123, 9.135, 3.349], [7.81, 10.458, 5.034], [6.037, 2.416, 4.137], [9.321, 2.575, 8.92], [7.01, 1.607, 6.716], [8.912, 4.067, 6.05], [0.726, 7.933, 2.561], [1.181, 7.361, 10.519], [9.46, 7.19, 1.224], [5.091, 1.048, 8.359], [3.698, 2.843, 9.124], [9.016, 0.429, 10.596], [0.734, 7.664, 6.971], [7.885, 1.291, 1.742], [8.397, 1.635, 4.306], [5.062, 4.756, 10.086], [9.763, 6.555, 4.516], [10.923, 10.022, 8.198], [0.297, 9.759, 0.263], [5.189, 8.605, 3.857], [2.72, 5.557, 8.563], [6.259, 6.6, 7.936], [7.843, 10.625, 8.309], [9.525, 3.986, 3.151], [10.726, 9.914, 5.357], [10.276, 0.03, 2.351], [8.375, 9.21, 0.65], [10.45, 2.755, 1.098], [6.552, 10.111, 2.473], [4.265, 3.542, 2.818], [9.557, 1.23, 6.945], [7.359, 7.395, 2.703], [4.231, 7.682, 6.213], [2.563, 9.96, 6.384], [7.511, 6.349, 10.558], [5.232, 3.594, 6.57], [3.048, 0.014, 9.989], [2.578, 8.563, 8.691]], "Ta": [[10.808, 1.008, 0.625], [4.937, 4.17, 1.146], [6.597, 5.426, 9.277], [4.684, 9.037, 1.956], [10.197, 8.764, 1.721], [7.259, 8.952, 3.965], [2.032, 9.488, 10.273], [9.781, 0.153, 4.281], [0.621, 6.274, 4.101], [4.905, 3.976, 4.772], [8.362, 2.801, 7.237], [0.226, 3.327, 8.885], [7.331, 10.854, 0.706], [9.593, 0.333, 8.629]], "Zr": [[1.578, 2.68, 5.224], [3.067, 1.668, 2.29], [1.113, 6.608, 8.575], [2.14, 6.757, 1.242], [7.759, 2.941, 2.831]]}}, "structure_relaxed_by_dft": {"cubic_cell_side_angstrom": 10.918, "positions_angstrom": {"Al": [[3.64, 8.859, 7.317], [3.51, 0.334, 5.612], [6.327, 6.08, 3.214], [4.331, 1.304, 9.971], [3.891, 7.342, 4.447], [0.17, 3.774, 2.376], [8.952, 4.973, 4.541], [6.724, 1.025, 4.992], [4.296, 2.439, 7.522], [3.053, 4.351, 9.759], [7.632, 7.562, 0.866], [0.783, 9.31, 6.684], [6.193, 10.891, 7.517], [5.904, 7.782, 6.787]], "O": [[1.61, 0.958, 1.117], [6.697, 3.602, 1.179], [3.045, 1.755, 6.529], [0.858, 3.003, 7.218], [10.561, 5.076, 8.704], [5.277, 0.119, 5.691], [4.138, 2.352, 0.568], [5.379, 9.264, 7.675], [3.14, 4.01, 5.06], [2.189, 7.034, 4.726], [7.232, 4.774, 3.945], [5.804, 0.417, 10.678], [1.548, 2.922, 2.999], [0.582, 4.599, 4.889], [1.465, 3.643, 10.217], [2.834, 1.052, 4.188], [0.265, 1.229, 9.662], [7.369, 3.895, 8.411], [3.13, 8.663, 0.536], [5.009, 5.903, 4.397], [3.13, 5.165, 0.53], [0.861, 5.445, 2.355], [3.53, 7.506, 2.595], [5.481, 5.846, 1.74], [5.981, 8.554, 0.616], [3.966, 10.711, 2.064], [0.026, 1.516, 4.618], [7.049, 7.804, 5.492], [9.099, 9.103, 3.383], [7.79, 10.419, 5.059], [5.998, 2.389, 4.074], [9.297, 2.467, 8.86], [6.986, 1.564, 6.685], [8.879, 4.062, 6.018], [0.755, 7.933, 2.584], [1.157, 7.35, 10.48], [9.448, 7.134, 1.291], [5.08, 1.052, 8.316], [3.656, 2.836, 9.071], [8.982, 0.411, 10.541], [0.665, 7.579, 6.884], [7.822, 1.256, 1.701], [8.354, 1.645, 4.298], [5.032, 4.734, 10.009], [9.689, 6.552, 4.513], [0.039, 9.936, 8.219], [0.299, 9.734, 0.293], [5.169, 8.608, 3.857], [2.62, 5.504, 8.51], [6.252, 6.534, 7.91], [7.82, 10.549, 8.277], [9.495, 3.987, 3.154], [10.729, 9.887, 5.366], [10.219, 0.035, 2.369], [8.418, 9.166, 0.647], [10.37, 2.757, 1.098], [6.533, 10.093, 2.494], [4.236, 3.584, 2.795], [9.532, 1.152, 6.874], [7.315, 7.393, 2.688], [4.237, 7.632, 6.206], [2.56, 9.901, 6.362], [7.511, 6.326, 10.528], [5.248, 3.573, 6.536], [3.026, 0.021, 9.916], [2.538, 8.496, 8.63]], "Ta": [[10.742, 0.993, 0.647], [4.907, 4.174, 1.109], [6.612, 5.369, 9.251], [4.682, 9.035, 1.929], [10.169, 8.743, 1.758], [7.227, 8.917, 3.983], [1.997, 9.462, 10.198], [9.745, 0.159, 4.323], [0.612, 6.291, 4.147], [4.908, 3.973, 4.735], [8.349, 2.757, 7.174], [0.226, 3.278, 8.905], [7.274, 10.751, 0.674], [9.575, 0.291, 8.59]], "Zr": [[1.571, 2.698, 5.222], [3.042, 1.693, 2.286], [1.028, 6.57, 8.539], [2.126, 6.767, 1.247], [7.75, 2.913, 2.775]]}}, "run_times": ["melt and quench on the learned potential PET-MAD-S 1.6 (with VASP's single points, to correct its pressure), 6 runs (98 to 101 atoms): 6,152 to 7,685 s each on 4 vCPUs (AMD EPYC).", "r²SCAN+rVV10 relaxation in VASP, 6 runs (98 to 101 atoms): 234 to 917 s each on 16 vCPUs (AMD EPYC, Intel Xeon).", "r²SCAN response to a field in VASP, 4 runs (98 to 101 atoms): 1,169 to 2,293 s each on 16 vCPUs (AMD EPYC).", "r²SCAN+rVV10 force constants in VASP, 4 runs (98 to 101 atoms): 751 to 1,183 s each on 16 vCPUs (AMD EPYC).", "r²SCAN+rVV10 elastic constants in VASP, 6 runs (98 to 101 atoms): 680 to 1,269 s each on 16 vCPUs (AMD EPYC).", "HSE06 levels in VASP, 4 runs (98 to 101 atoms): 196 to 215 s each on 16 vCPUs (AMD EPYC).", "r²SCAN optical spectrum in VASP, 4 runs (98 to 101 atoms): 619 to 882 s each on 16 vCPUs (AMD EPYC)."]}